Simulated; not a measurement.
{"formula": "Ba3MnTi2O9", "space_group": "P6_3mc", "property": "Bader charges", "method": {"name": "r²SCAN+U (U = 1.7 eV on Mn and 1.4 eV on Ti), with Bader's analysis of the density", "program": "our DFT code", "known_error": "In our tests on over 100 crystals, our DFT code's and VASP's mean charges of an element differed by 0.01 e in the median, and by about 0.3 e at most, in perchlorates, where our DFT code's match a calculation with all the electrons."}, "notes": ["Sites are numbered by element in the order of the structure's list, and are given only where an element's atoms differ by 0.05 e or more.", "A Bader charge is not an oxidation state: in a salt it's usually smaller, and in an alloy it also counts how the atoms share the space.", "Our own script averages the atoms' charges, and gives any maximum of the density on a bond between two like atoms of a non-metal or metalloid to those atoms.", "The remaining notes are on the crystal's structure and ground state.", "In our tests on oxides, the gap in r²SCAN with a U missed measured ones by 0.5 eV on average, and was about as often too wide as too narrow.", "r²SCAN+U can choose the wrong magnetic order, or give one to a crystal that really has none."], "values": {"mean_charges_e": {"Ba": 1.6, "Mn": 1.96, "Ti": 2.34, "O": -1.27}, "charges_of_unlike_sites_e": {"O1": -1.31, "O2": -1.27, "O3": -1.22}, "mean_basin_volumes_Å3": {"Ba": 21.1, "Mn": 6.8, "Ti": 6.9, "O": 12.4}}, "structure": {"cell": {"a": 5.696, "c": 13.942}, "sites": [["Ba", "2a", 0, 0, 0], ["Ba", "2b", "1/3", "2/3", 0.1533], ["Ba", "2b", "1/3", "2/3", 0.8403], ["Mn", "2b", "1/3", "2/3", 0.5918], ["Ti", "2a", 0, 0, 0.2439], ["Ti", "2b", "1/3", "2/3", 0.4009], ["O", "6c", 0.1661, 0.8339, 0.3345], ["O", "6c", 0.1662, 0.8338, 0.6725], ["O", "6c", 0.48, 0.52, 0.5068]], "relaxed_in": "r²SCAN+U (U = 1.7 eV on Mn and 1.4 eV on Ti)", "starting_structure": "a calculated one from the Open Quantum Materials Database"}, "ground_state": {"method": "r²SCAN+U", "program": "our DFT code", "energy_above_hull_meV_per_atom": 2, "magnetic_order": "antiferromagnetic"}, "run_times": {"this_property": ["Our DFT code, r²SCAN+U single point with Bader charges (60 atoms, 72 k-points, spin-polarised): 4.8 min on 16 vCPUs (AMD EPYC)."]}}